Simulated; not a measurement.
{"formula": "AgZnGaS3", "space_group": "Cm", "property": "a calculation that gave no result", "of": {"calculation": "a switching path"}, "method": {"name": "a switching path, for the crystal as relaxed in r²SCAN", "program": "The DFT code for the ground state"}, "notes": ["The remaining notes are on the crystal's structure and ground state.", "r²SCAN puts Cu's and Ag's filled d levels too high, so such a compound's gap is typically 0.6 to 1.1 eV too narrow, and can close."], "structure": {"cell": {"a": 12.933, "b": 3.798, "c": 5.666, "beta": 115.86}, "sites": [["Ag", "2a", 0, 0, 0], ["Zn", "2a", 0.3326, 0, 0.3155], ["Ga", "2a", 0.6638, 0, 0.6643], ["S", "2a", 0.1777, 0, 0.4378], ["S", "2a", 0.4986, 0, 0.6981], ["S", "2a", 0.8182, 0, 0.0662]], "relaxed_in": "r²SCAN", "starting_structure": "a calculated one, made by putting other elements into a structure from the Materials Project or the Crystallography Open Database and relaxing it with the learned potential PET-OMat"}, "ground_state": {"method": "r²SCAN", "program": "dft", "energy_above_hull_meV_per_atom": 22, "magnetic_order": "none"}, "notes_on_the_results": {"notes": ["The polarisation would be the change from a reference, a non-polar structure halfway to the reversed crystal, and each one that DFT was given couldn't be relaxed, or changed too far as it relaxed. The search found only far references, which take a large shear, or a shift of over 1.2 Å for some atom or 0.56 Å as a root mean square. A real crystal may well not switch by so long a route. Of four far references that were found, DFT was given only the nearest two."]}, "run_times": {"this_calculation": ["The learned potential PET-OMat, screening of polarisation-switching paths (6 atoms, 4 paths): 13 s on 4 vCPUs (Intel Xeon).", "r²SCAN relaxation, 2 runs (6 atoms, 80 k-points): 37 s (19 steps) and 53 s (24 steps) on 4 vCPUs (AMD EPYC).", "r²SCAN relaxation, 3 runs (6 atoms): from 9 s (168 k-points, 4 steps) to 25 s (720 k-points, 6 steps) on 16 vCPUs, summing to 53 s.", "r²SCAN single point (6 atoms, 336 k-points): 18 s on 4 vCPUs (AMD EPYC).", "Together these used 22 vCPU-minutes."]}}